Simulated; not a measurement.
{"formula": "LaPdPtAl", "space_group": "P-6m2", "property": "orbital make-up of the electronic states", "method": {"name": "r²SCAN, with Löwdin's projections of the states", "program": "our DFT code", "known_error": "In our tests on 61 crystals, our DFT code and VASP agreed within 0.05 eV on a centre and 1 point on a share nine times in ten, but another choice of orbitals often changes a share by 10 to 60% of itself, and typically moves a centre by 0.1 eV, or by 0.3 for an early metal's d and 0.7 for a metal's p."}, "notes": ["Our DFT code projects the states on free atoms' orbitals, made orthogonal by Löwdin's method, and our own script averages over energy, so counts and shares are approximate.", "A shell's centre is the mean energy of the middle 80% of its filled states, over all its element's atoms, and its marks are the means around their 10% and 90% points. Its count includes its share of the bonds, so a formally empty shell has one too.", "Energies are from the Fermi level, and states are counted down to −12 eV, or −17 for La 5d and Al 3p. A shell may have gaps between its marks, so its centre is a mean and needn't be a level. Weight in a distant band can pull a mark far out, and the centre too.", "Densities of states are of both spins, and are converged to about 5%, except beside narrow peaks and in dips. Those at the Fermi level are averaged over about 0.1 eV, so beside a steep edge they take in its tail.", "The rest of the states lies in shells that aren't named, such as most elements' outer s, or in no orbital, as between the atoms. Most metals' empty p shells aren't projected on, so their neighbours' counts and shares take in part of that weight.", "The d shell of La is wide enough to take in part of the neighbours' states, so its weight in the filled states and at the Fermi level can be too high.", "The f shell of La is empty in the free atom, so its count is mixed in from other states, and its weight in the filled states and at the Fermi level depends much on the projection.", "These states are calculated without spin–orbit coupling, which would split Pt 5d."], "structure": {"cell": {"a": 4.379, "c": 10.003}, "sites": [["La", "1a", 0, 0, 0], ["La", "1d", "1/3", "2/3", 0.5], ["Pd", "2g", 0, 0, 0.3222], ["Pt", "2h", "1/3", "2/3", 0.1915], ["Al", "2i", "2/3", "1/3", 0.2443]], "relaxed_in": "r²SCAN", "starting_structure": "a calculated one from the Open Quantum Materials Database"}, "values": {"filled_shells": {"La 5d": {"electrons_per_atom": 2.0, "centre_eV": -2.75, "lower_mark_eV": -5.9, "upper_mark_eV": -0.4}, "La 4f": {"electrons_per_atom": 0.2, "centre_eV": -2.4, "lower_mark_eV": -4.8, "upper_mark_eV": -0.3}, "Pd 4d": {"electrons_per_atom": 9.3, "centre_eV": -3.46, "lower_mark_eV": -5.1, "upper_mark_eV": -2.3}, "Pt 5d": {"electrons_per_atom": 9.0, "centre_eV": -3.66, "lower_mark_eV": -5.1, "upper_mark_eV": -2.3}, "Al 3p": {"electrons_per_atom": 2.1, "centre_eV": -3.24, "lower_mark_eV": -5.7, "upper_mark_eV": -0.5}}, "states_at_the_fermi_level_per_eV_per_atom": 0.47, "mean_states_per_eV_per_atom_in_ranges_from_the_fermi_level": {"−1.5 to 0 eV": 0.41, "−0.3 to 0 eV": 0.39, "0 to 0.3 eV": 0.55, "0 to 1.5 eV": 0.61}, "shares_at_the_fermi_level_percent": {"La 5d": 31, "Al 3p": 30, "Pt 5d": 8, "Pd 4d": 7, "La 4f": 5, "the rest": 20}, "states_at_the_fermi_level_per_eV_per_atom_of_its_element": {"La 5d": 0.59, "La 4f": 0.088, "Pd 4d": 0.13, "Pt 5d": 0.15, "Al 3p": 0.56}}, "ground_state": {"method": "r²SCAN", "program": "our DFT code", "energy_above_hull_meV_per_atom": 30, "magnetic_order": "none"}, "notes_on_the_results": {"notes": ["Within 1.5 eV of the Fermi level the density of states, per eV and atom and averaged over about 0.1 eV, is highest (0.85) at +0.90 eV. It stays above half of that from −0.03 to +1.23 eV. Within 1.5 eV of the Fermi level it is lowest (0.30) at +1.45 eV."]}, "run_times": {"this_property": ["Our DFT code, r²SCAN single point with density of states (8 atoms, 324 k-points, 2,023-point k-mesh for the density of states): 75 s on 4 vCPUs (AMD EPYC)."]}}